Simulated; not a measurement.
{"formula": "Cu3Zn(OH)6Cl2", "space_group": "R-3m", "property": "refractive index and optical absorption", "method": {"name": "r²SCAN by independent particles, moved to HSE06's gap, without excitons, local fields, phonons or spin–orbit coupling", "program": "dft", "known_error": "We have no test on magnets, and in our tests on 54 other crystals with direct gaps over 1.2 eV, it missed the refractive index measured below the gap by 3% on average."}, "notes": ["The onsets share the error of HSE06's gap. In our tests on nine magnetic oxides of copper, HSE06's gap was always wider than the measured one, by 1.4 eV on average.", "The remaining notes are on the crystal's structure and ground state.", "r²SCAN can choose the wrong magnetic order, or give one to a crystal that really has none."], "caution": "Some of these results are doubtful; see the notes after them.", "values": {"refractive_index_at_long_wavelengths": 1.79, "electronic_permittivity": 3.21, "refractive_index_at_589_nm": 1.83, "refractive_index_at_589_nm_by_polarisation": {"across c": 1.86, "along c": 1.77}, "birefringence_at_long_wavelengths": 0.076, "birefringence_at_589_nm": 0.097, "abbe_number": 27, "onset_of_direct_absorption_at_1_per_μm_eV": 3.93, "onset_above_band_gap_eV": 0.01, "onset_of_direct_absorption_at_10_per_μm_eV": 4.26, "direct_absorption_at_589_nm_per_μm": 0, "efficiency_of_an_ideal_solar_cell_0.5_μm_thick_by_direct_absorption_percent": 0.1}, "structure": {"cell": {"a": 6.863, "c": 13.907}, "sites": [["Cu", "9d", 0.5, 0, 0.5], ["Zn", "3a", 0, 0, 0], ["O", "18h", 0.1265, 0.8735, 0.1067], ["H", "18h", 0.1319, 0.8681, 0.5888], ["Cl", "6c", 0, 0, 0.3112]], "relaxed_in": "r²SCAN", "starting_structure": "a measured one from the Crystallography Open Database"}, "ground_state": {"method": "r²SCAN", "program": "dft", "energy_above_hull_meV_per_atom": 0, "magnetic_order": "antiferromagnetic"}, "notes_on_the_results": {"notes": ["Every transition is moved up by 2.51 eV, which makes the least direct gap 3.92 eV, as in HSE06. That is also its band gap.", "The transition across r²SCAN's least direct gap is weak: its Kane energy 2|p|²/m is 0.04 eV, as a mean over polarisations (0.05 across c and 0.00 along c). No transition at that point up to 3.0 eV higher has a mean Kane energy of 1 eV.", "Some polarisation reaches 1 per μm at 3.92 eV, and at 4.05 eV all of them do, a spread of 0.13 eV. By axis, it is first reached at 3.92 eV across c and 4.05 eV along c.", "Up to 11 eV, the mean ε₂, smoothed, has peaks of 1.5 at 4.7 eV, 1.7 at 5.6 eV and 3.1 at 10.4 eV.", "The shift exceeds the gap that it corrects, so the strength of the absorption near the edge is uncertain. Where that absorption is strong, the index is uncertain too, even at long wavelengths. In a magnet one shift for all transitions is crude, and those within an ion's own shell, which colour many such crystals, are missing. Its magnetic order, with its orbitals, has less symmetry than the given structure, and so adds to any difference between polarisations. Domains, or warmth, would average that part out.", "The order of its spins splits polarisations that the given structure makes alike, so the spread of the onsets is unsure, and the birefringence may owe something to that order.", "The remaining notes are on the crystal's structure and ground state.", "Learned potentials relaxed some other structures of this formula and put them higher, and DFT didn't calculate them, so one may still be lower.", "A non-collinear magnetic order, of which none was calculated, is likely to be lower.", "In its magnetic order, a distortion strains the crystal by up to 0.3% and shifts atoms by up to 0.02 Å, which is averaged out in the structure that is given.", "Without a U, the gap in r²SCAN of a compound with moments on an open d shell can be several times too narrow."]}, "run_times": {"this_property": ["HSE06 single point with band energies (36 atoms, 24 k-points, bands at 4 k-points, spin-polarised): 87 s on 16 vCPUs (AMD EPYC).", "r²SCAN single point with independent-particle optics, 2 runs (36 atoms, 108 k-points, spin-polarised): 1.7 min (1 k-point for the optics, 44 empty bands) and 35 min (90 empty bands) on 16 vCPUs (AMD EPYC).", "Together these used 10 vCPU-hours."]}}